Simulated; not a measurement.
{"formula": "C2H8CaN8O6", "space_group": "C2/c", "property": "relaxed structure and formation energy", "method": {"name": "r²SCAN+rVV10", "program": "dft", "known_error": "On molecular and organic crystals with hydrogen in our tests, none with a Hubbard U, it put 14 formation energies 0.1 eV per atom below their measured enthalpies, and made volumes 5% too small, on average. Its competing phases and elements may have used any of our builds. Put on one zero, their energies agreed within 0.13 meV per atom in nine of ten, but about one magnetic run in fifty ended in another state."}, "notes": ["A learned potential took the relaxation's first steps, and DFT finished it. No distortion of lower symmetry was looked for, except any that an order of spins or orbitals brings, so the crystal may be unstable against one.", "The hull is built from a list of measured and predicted phases of these elements, in the same method. Most of those were relaxed by a learned potential and then loosely by DFT, which in a few left the potential's cell as it was.", "The formation energy leaves out zero-point energy, which matters with so much hydrogen.", "An organic compound can lie far above the hull and still keep, since its bonds change only over high barriers.", "The groups are judged by their atoms' distances, and leave out bonds to metals.", "A label such as O1 counts that element's sites, in the structure's order.", "The formation energy is relative to fcc Ca, graphite, O₂ molecules, N₂ molecules and H₂ molecules.", "Our list of phases has no other structure of this formula, so none was compared.", "The gap in r²SCAN+rVV10 is typically 20 to 30% too narrow, by our tests."], "structure": {"cell": {"a": 11.479, "b": 5.586, "c": 15.054, "beta": 107.07}, "sites": [["Ca", "4e", 0, 0.0196, 0.25], ["C", "8f", 0.0341, 0.1049, 0.4969], ["O", "8f", 0.1031, 0.2273, 0.6576], ["O", "8f", 0.1457, 0.3192, 0.2546], ["O", "8f", 0.1635, 0.2062, 0.8481], ["N", "8f", 0.0515, 0.1987, 0.4202], ["N", "8f", 0.0921, 0.2461, 0.5697], ["N", "8f", 0.1186, 0.3937, 0.4471], ["N", "8f", 0.1437, 0.4264, 0.5366], ["H", "8f", 0.1294, 0.4671, 0.2189], ["H", "8f", 0.152, 0.3588, 0.8766], ["H", "8f", 0.2339, 0.1279, 0.8905], ["H", "8f", 0.2344, 0.3097, 0.2793]], "relaxed_in": "r²SCAN+rVV10", "before_relaxation": {"source": "a calculated one from the Materials Cloud three-dimensional crystals database, as copied in the data set Massive Atomic Diversity", "space_group": "C2/c", "cell": {"a": 11.648, "b": 5.533, "c": 15.057, "beta": 107.93}, "sites": [["Ca", "4e", 0, 0.0292, 0.25], ["C", "8f", 0.0341, 0.1057, 0.4975], ["O", "8f", 0.1077, 0.2237, 0.6597], ["O", "8f", 0.147, 0.3221, 0.2541], ["O", "8f", 0.158, 0.2019, 0.8502], ["N", "8f", 0.0501, 0.2033, 0.4207], ["N", "8f", 0.0947, 0.2454, 0.5716], ["N", "8f", 0.1182, 0.3975, 0.4486], ["N", "8f", 0.1459, 0.4271, 0.5389], ["H", "8f", 0.1315, 0.4791, 0.2211], ["H", "8f", 0.1482, 0.3576, 0.8805], ["H", "8f", 0.2317, 0.122, 0.8905], ["H", "8f", 0.2362, 0.3103, 0.2803]]}}, "values": {"formation_energy_eV_per_atom": -0.629, "energy_above_hull_meV_per_atom": 331, "cohesive_energy_eV_per_atom": 4.3, "band_gap_eV": 3.65, "gap_is_direct": false, "least_direct_gap_eV": 3.73, "density_g_per_cm3": 2.02, "volume_Å3_per_atom": 9.23, "magnetic_order": "none", "covalent_groups_of_non_metals_per_formula_unit": {"C2N8O2": 1, "H2O": 4}, "dimensions_of_bonding": 1, "is_polar": false, "nearest_neighbours_Å": {"O–H": 0.97, "O–N": 1.3, "N–N": 1.31, "C–N": 1.34, "Ca–O": 2.35}, "neighbours": {"Ca": "6 O (2 at 2.35, 2 at 2.38 and 2 at 2.49 Å) and 2 N at 2.65 Å", "C": "2 N at 1.34 and 1.36 Å and 1 C at 1.43 Å", "O1": "1 N at 1.30 Å and 1 Ca at 2.49 Å", "O2 and O3": "2 H at 0.97 to 0.98 Å (105 to 107° apart) and 1 Ca at 2.35 to 2.38 Å", "N1": "1 N at 1.33 Å, 1 C at 1.34 Å (N–N–C 106°) and 1 Ca at 2.65 Å", "N2": "1 O at 1.30 Å, 1 N at 1.34 Å and 1 C at 1.36 Å", "N3 and N4": "2 N at 1.31 to 1.34 Å (107 to 111° apart)", "H1 and H4": "1 O at 0.97 to 0.98 Å, facing 1 O at 1.84 to 1.92 Å (O–H···O 171 to 175°)", "H2 and H3": "1 O at 0.97 to 0.98 Å, facing 1 N at 1.85 to 1.88 Å (O–H···N 168 to 170°)"}, "lowest_mixture_of_other_formulas": [{"formula": "(NH4)2CO3·H2O", "space_group": "Pnma", "share_of_atoms": 0.34, "formation_energy_eV_per_atom": -0.855, "structure_is_from": "OQMD"}, {"formula": "N2", "space_group": "P4_2/mnm", "share_of_atoms": 0.24, "formation_energy_eV_per_atom": -0.047, "structure_is_from": "the Materials Project"}, {"formula": "NH4CH2O2N", "space_group": "Ibam", "share_of_atoms": 0.22, "formation_energy_eV_per_atom": -0.731, "structure_is_from": "the Materials Project"}, {"formula": "CaCO3", "space_group": "Pnma", "share_of_atoms": 0.2, "formation_energy_eV_per_atom": -2.484, "structure_is_from": "the Materials Project"}], "energy_above_that_mixture_meV_per_atom": 331}, "notes_on_the_results": {"notes": ["The strongest bonds, judged by their lengths, form chains, and the shortest contact between those is O–H at 1.84 Å. Between atoms other than H it is O–O at 2.81 Å.", "No moments survive from a start with parallel spins.", "The band gap is indirect, from Γ to the zone-boundary point k = (0.5, 0.5, 0). The least direct gap lies at Γ. Here k is in the reciprocal axes of the conventional cell."]}, "run_times": {"relaxation_and_ground_state": ["The learned potential PET-MAD, first guess at the structure, which DFT may not use (50 atoms): 17 s on 4 vCPUs (Intel Xeon).", "r²SCAN+rVV10 single point (50 atoms, 24 k-points, spin-polarised): 10 s on 16 vCPUs (AMD EPYC).", "r²SCAN+rVV10 relaxation, 2 runs (50 atoms): 16 s (120 k-points, 2 steps) and 28 s (24 k-points, 13 steps) on 16 vCPUs (AMD EPYC).", "r²SCAN+rVV10 single point with band energies, 2 runs (50 atoms, 24 k-points): 9 s (bands at 13 k-points) and 14 s (bands at 41 k-points) on 16 vCPUs (AMD EPYC).", "Together these used 22 vCPU-minutes."]}}